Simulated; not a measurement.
{"material": "amorphous Sn₆₂Zn₃₈ oxide", "family": "amorphous oxide semiconductors", "design": {"base": "Sn", "second": "Zn", "second_percent": 38, "third": null, "third_percent": 0, "fourth": null, "fourth_percent": 0}, "nominal_atomic_percent": {"O": 61.83, "Sn": 23.66, "Zn": 14.5}, "method": "One cell of this glass, which learned potentials quenched from the melt and DFT then relaxed. One cell's values scatter about the glass's. Springs kept the hot anions from pairing. So fast a quench leaves more disorder than a real glass has, and the composition may really crystallise or unmix. VASP then calculated the cells in r²SCAN+rVV10 at one k-point, without spin. A cell counts as relaxed if no force is over 0.15 eV/Å. A learned potential proposes how the ions follow a strain or a field, and directions in which it slides are pinned. That can leave one cell's modulus a fifth too high. The moduli are Voigt's averages, an upper bound. Neighbours are counted within 1.32 times the cation's usual distance to its three nearest anions, and their means are over the cations. The mean bond length averages each kind of bond's median. The formation energy is from the elements' crystals and molecules, whose runs had their own cutoff and k-meshes, with no correction. The electrons' responses are plain r²SCAN's. The spectrum is of independent electrons on a finer mesh, with the empty bands raised by HSE06's shift. Tauc's line is fitted where α is 30,000 to 200,000 per cm, and no gap is given where it ends well below the cells' lowest transitions. The index is at 633 nm, from ε∞ in a finite field, with that spectrum's dispersion.", "check_against_measurements": {"summary": "Against measurements on dense films and bulk glasses of oxides and oxynitrides, this method's mean error, and its root-mean-square error in a change, were: density 1% low and 5% (45 cases); Young's modulus 18% low and 21% (29 cases); index 1% high and 3% (34 cases); dielectric constant κ 3% low and 37% (76 cases); Tauc gap 13% low and 23% (31 cases, and 1 with no value). Over amorphous materials of all sorts, they were 1% high and 2% for 50 bond lengths, and 1% high and 13% for 53 coordination numbers. No formation energy or thermal conductivity was compared.", "properties": {"density": {"bar": "met", "least_change_taken_as_resolved": "12%"}, "Young's modulus": {"bar": "missed, with an error in a change of 21% (23% among films), against a bar of 11% and 64% for predicting no change", "least_change_taken_as_resolved": "26%"}, "refractive index": {"bar": "missed, with an error in a change of 4.1% among films, against a bar of 3.5% and 19% for predicting no change", "least_change_taken_as_resolved": "7%"}, "dielectric constant κ": {"bar": "missed, with an error in a change of 37% (45% among films), against a bar of 15% and 90% for predicting no change", "least_change_taken_as_resolved": "57%"}, "mean bond length": {"bar": "missed, with an error in a change of 2.7% among films, against a bar of 2% and 22% for predicting no change", "least_change_taken_as_resolved": "4%"}, "mean coordination number": {"bar": "missed, with an error in a change of 13% (15% among films), against a bar of 10% and 69% for predicting no change", "least_change_taken_as_resolved": "17%"}}}, "atoms_in_the_cell": {"O": 62, "Sn": 24, "Zn": 14}, "density_g_per_cm3": 6.3, "youngs_modulus_gpa": 102.054, "mean_coordination": 5.237, "mean_bond_length_angstrom": 2.047, "formation_energy_ev_per_atom": -1.703, "bulk_modulus_gpa": 113.472, "shear_modulus_gpa": 37.795, "failures": [], "structure_from_the_learned_potential": {"cubic_cell_side_angstrom": 10.815, "positions_angstrom": {"O": [[4.776, 1.099, 1.821], [8.284, 3.777, 10.057], [2.992, 4.644, 7.697], [7.914, 0.213, 5.914], [8.239, 9.129, 10.206], [8.447, 10.606, 3.103], [10.699, 9.892, 8.106], [5.969, 4.534, 1.195], [8.319, 7.944, 4.086], [5.608, 6.478, 3.29], [2.71, 1.942, 8.492], [1.283, 3.528, 5.536], [4.841, 10.116, 10.537], [6.648, 6.634, 10.107], [10.526, 9.718, 0.608], [4.149, 7.573, 8.67], [4.737, 10.806, 7.129], [7.122, 2.521, 3.163], [8.027, 5.899, 7.964], [0.042, 5.426, 4.056], [2.471, 0.158, 0.7], [7.535, 0.79, 0.676], [10.778, 5.821, 7.073], [4.282, 2.205, 5.517], [0.14, 8.567, 5.342], [0.277, 1.234, 9.645], [9.582, 5.782, 0.067], [2.878, 2.711, 0.207], [3.297, 8.188, 0.784], [1.634, 7.673, 7.875], [5.746, 4.398, 8.236], [3.066, 5.595, 5.244], [9.747, 2.67, 4.596], [1.964, 2.244, 3.284], [6.952, 2.434, 6.929], [5.588, 0.421, 4.167], [4.298, 3.613, 3.08], [3.105, 10.501, 3.427], [9.803, 7.386, 9.071], [10.784, 7.458, 2.219], [1.099, 7.284, 10.681], [8.219, 7.211, 1.577], [8.385, 5.367, 5.304], [8.272, 4.811, 2.562], [0.247, 10.74, 3.859], [5.833, 9.462, 2.22], [10.694, 1.495, 6.78], [0.387, 3.998, 9.515], [5.789, 4.572, 5.293], [3.465, 5.243, 10.341], [9.136, 3.647, 7.317], [2.643, 7.874, 3.449], [5.533, 1.53, 9.5], [1.921, 0.301, 5.954], [2.695, 10.121, 8.876], [10.301, 2.042, 1.521], [3.341, 8.535, 5.779], [6.401, 9.238, 8.403], [8.31, 0.864, 8.956], [2.318, 5.179, 2.131], [5.7, 7.536, 6.037], [8.588, 8.315, 6.94]], "Sn": [[9.749, 5.198, 8.875], [10.581, 8.092, 7.259], [2.374, 3.826, 9.37], [3.656, 0.93, 10.021], [1.9, 7.026, 1.746], [9.365, 6.438, 3.257], [0.719, 1.657, 4.86], [8.778, 1.514, 7.151], [4.732, 8.877, 7.274], [3.98, 9.941, 1.629], [3.919, 1.649, 3.598], [6.177, 4.345, 3.262], [7.656, 5.388, 0.56], [6.734, 0.578, 2.476], [1.83, 9.492, 4.659], [4.223, 7.063, 4.62], [7.724, 7.788, 8.774], [6.731, 10.672, 9.939], [5.918, 1.005, 5.985], [1.268, 0.547, 7.965], [10.227, 4.392, 5.66], [7.136, 4.488, 6.772], [9.886, 7.86, 0.355], [2.515, 8.248, 9.628]], "Zn": [[2.039, 6.065, 6.903], [9.826, 10.55, 9.794], [7.591, 7.225, 5.711], [9.123, 9.789, 4.72], [4.972, 5.855, 9.297], [9.924, 2.557, 10.447], [6.592, 3.059, 9.407], [10.008, 0.058, 2.039], [1.464, 1.726, 1.348], [6.828, 7.99, 2.688], [1.984, 4.458, 3.876], [3.98, 3.955, 6.204], [9.018, 2.842, 2.795], [3.863, 4.262, 1.207]]}}, "structure_relaxed_by_dft": {"cubic_cell_side_angstrom": 10.783, "positions_angstrom": {"O": [[4.748, 1.101, 1.806], [8.26, 3.773, 10.025], [2.98, 4.632, 7.68], [7.89, 0.196, 5.917], [8.209, 9.118, 10.184], [8.405, 10.583, 3.103], [10.675, 9.862, 8.078], [5.944, 4.508, 1.183], [8.301, 7.933, 4.078], [5.597, 6.461, 3.272], [2.716, 1.938, 8.452], [1.292, 3.51, 5.531], [4.843, 10.079, 10.501], [6.636, 6.614, 10.077], [10.507, 9.683, 0.623], [4.15, 7.541, 8.646], [4.713, 0.017, 7.116], [7.087, 2.511, 3.191], [7.991, 5.894, 7.93], [0.054, 5.396, 4.038], [2.454, 0.135, 0.668], [7.506, 0.826, 0.677], [10.742, 5.809, 7.059], [4.267, 2.202, 5.495], [0.145, 8.51, 5.318], [0.314, 1.226, 9.635], [9.568, 5.754, 0.083], [2.887, 2.696, 0.201], [3.295, 8.141, 0.778], [1.635, 7.647, 7.855], [5.72, 4.384, 8.202], [3.053, 5.581, 5.221], [9.704, 2.657, 4.602], [1.938, 2.229, 3.258], [6.942, 2.441, 6.873], [5.556, 0.39, 4.157], [4.268, 3.605, 3.08], [3.076, 10.464, 3.4], [9.76, 7.366, 9.056], [10.758, 7.431, 2.228], [1.086, 7.249, 10.645], [8.196, 7.189, 1.576], [8.37, 5.362, 5.275], [8.245, 4.789, 2.556], [0.22, 10.699, 3.86], [5.809, 9.437, 2.21], [10.676, 1.503, 6.771], [0.38, 3.979, 9.479], [5.769, 4.581, 5.276], [3.428, 5.255, 10.31], [9.111, 3.646, 7.303], [2.647, 7.847, 3.421], [5.524, 1.527, 9.447], [1.921, 0.291, 5.929], [2.718, 10.066, 8.823], [10.259, 2.033, 1.513], [3.324, 8.524, 5.758], [6.38, 9.23, 8.359], [8.308, 0.895, 8.944], [2.283, 5.129, 2.097], [5.673, 7.52, 6.034], [8.568, 8.313, 6.92]], "Sn": [[9.711, 5.182, 8.854], [10.552, 8.057, 7.239], [2.359, 3.813, 9.344], [3.659, 0.924, 9.981], [1.895, 6.978, 1.734], [9.336, 6.416, 3.267], [0.717, 1.648, 4.848], [8.759, 1.518, 7.126], [4.688, 8.872, 7.265], [3.958, 9.895, 1.615], [3.89, 1.639, 3.584], [6.149, 4.332, 3.256], [7.635, 5.37, 0.566], [6.7, 0.585, 2.469], [1.814, 9.452, 4.636], [4.215, 7.048, 4.607], [7.693, 7.779, 8.744], [6.726, 10.651, 9.907], [5.901, 1.006, 5.959], [1.282, 0.543, 7.939], [10.21, 4.38, 5.65], [7.114, 4.488, 6.746], [9.858, 7.831, 0.366], [2.517, 8.204, 9.604]], "Zn": [[2.038, 6.049, 6.872], [9.818, 10.509, 9.771], [7.558, 7.227, 5.7], [9.101, 9.761, 4.717], [4.956, 5.831, 9.275], [9.858, 2.52, 10.404], [6.571, 3.059, 9.385], [9.96, 0.059, 2.035], [1.444, 1.708, 1.308], [6.813, 7.979, 2.682], [1.998, 4.416, 3.852], [3.969, 3.942, 6.2], [8.99, 2.832, 2.792], [3.858, 4.242, 1.196]]}}, "run_times": ["melt and quench on the learned potential PET-MAD-S 1.6, 5 runs (100 to 102 atoms): 2,978 to 4,493 s each on 16 vCPUs (AMD EPYC, Intel Xeon).", "r²SCAN+rVV10 relaxation in VASP, 6 runs (100 to 102 atoms): 742 to 2,107 s each on 16 vCPUs (AMD EPYC, Intel Xeon).", "r²SCAN response to a field in VASP, 4 runs (100 to 102 atoms): 1,697 to 2,863 s each on 16 vCPUs (AMD EPYC, Intel Xeon).", "r²SCAN+rVV10 force constants in VASP, 4 runs (100 to 102 atoms): 1,264 to 2,058 s each on 16 vCPUs (AMD EPYC).", "r²SCAN+rVV10 elastic constants in VASP, 6 runs (100 to 102 atoms): 2,138 to 6,429 s each on 16 vCPUs (AMD EPYC, Intel Xeon).", "HSE06 levels in VASP, 4 runs (100 to 102 atoms): 257 to 488 s each on 16 vCPUs (AMD EPYC, Intel Xeon).", "r²SCAN optical spectrum in VASP, 4 runs (100 to 102 atoms): 1,236 to 1,527 s each on 16 vCPUs (AMD EPYC, Intel Xeon).", "melt and quench on the learned potential PET-MAD-S 1.6 (with VASP's single points, to correct its pressure) (100 atoms): 3,223 s on 16 vCPUs (AMD EPYC)."]}